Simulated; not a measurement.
{"formula": "HgZnS2", "space_group": "Pna2_1", "property": "elastic stiffness", "method": {"name": "r²SCAN, from the stresses under strains of about 1% with the atoms relaxed, at 0 K", "program": "dft", "known_error": "In our tests of r²SCAN on semiconductors and insulators without moments, the bulk modulus was typically 6% from the measured one (167 crystals), and the shear modulus 4%, mostly too high (57)."}, "notes": ["The constants are the independent ones, in Voigt's notation, with x along a and y in the plane of a and b.", "The first three moduli are a polycrystal's, as Hill's means of Reuss's and Voigt's bounds, and they give the sound speeds and the Debye temperature. The hydrostatic bulk modulus is a single crystal's, in the limit of zero pressure. The minimum conductivity is Cahill's estimate of what vibrations alone would carry in the same solid fully disordered, at high temperature, and isn't the crystal's.", "An elastically stable crystal can still have unstable vibrations.", "The values leave out spin–orbit coupling."], "caution": "The crystal's structure or ground state is in some doubt; see the notes after the results.", "structure": {"cell": {"a": 6.876, "b": 8.001, "c": 6.549}, "sites": [["Hg", "4a", 0.0878, 0.1244, 0], ["Zn", "4a", 0.0781, 0.6258, 0.0032], ["S", "4a", 0.0664, 0.6099, 0.6467], ["S", "4a", 0.0975, 0.1397, 0.6096]], "relaxed_in": "r²SCAN", "starting_structure": "a calculated one from the Alexandria database"}, "values": {"bulk_modulus_GPa": 67.7, "shear_modulus_GPa": 23.6, "young_modulus_GPa": 63.4, "poisson_ratio": 0.34, "elastically_stable": true, "elastic_constants_GPa": {"C11": 98.2, "C12": 54.9, "C13": 44.1, "C22": 101, "C23": 46.1, "C33": 121, "C44": 20.2, "C55": 19.5, "C66": 22.8}, "density_g_per_cm3": 6.09, "hydrostatic_bulk_modulus_GPa": 67.6, "bulk_modulus_bounds_GPa": [67.6, 67.8], "shear_modulus_bounds_GPa": [23.0, 24.1], "universal_anisotropy_index": 0.25, "bulk_over_shear_modulus": 2.87, "young_moduli_along_x_y_z_GPa": [64.6, 65.4, 94.5], "linear_compressibilities_along_x_y_z_per_TPa": [5.44, 4.96, 4.4], "longitudinal_sound_speed_km_per_s": 4.04, "transverse_sound_speed_km_per_s": 1.97, "mean_sound_speed_km_per_s": 2.21, "debye_temperature_K": 233, "minimum_lattice_thermal_conductivity_W_per_m_K": 0.56}, "ground_state": {"method": "r²SCAN", "program": "dft", "energy_above_hull_meV_per_atom": 22, "magnetic_order": "none"}, "notes_on_the_results": {"notes": ["The remaining notes are on the crystal's structure and ground state.", "Without spin–orbit coupling, a narrow gap in r²SCAN of a compound of Sb, Te, Hg or Tl can be too wide as well as too narrow."]}, "run_times": {"this_property": ["r²SCAN relaxation in a fixed cell for the elastic constants, 7 runs (16 atoms, 54 k-points): from 11 s (3 steps) to 26 s (5 steps) on 16 vCPUs (AMD EPYC), summing to 2.2 min."]}}